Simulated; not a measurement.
{"series": "Conductors on both sides of 11 atomic planes of Ta-terminated rock-salt TaN(111)", "what_changes": "the conductor, and with it the match of the lattices", "about": "These values are gathered from the members' own records, and the series may have further members that aren't given here. A pair of members is compared in the methods that have both. The methods disagree on it if two put it in opposite orders, each by more than any stated margin, and it's otherwise too close to tell if one is within that margin. Signs are counted likewise. A percentage is null where the mean size is within the margin. Agreement between methods doesn't show that they're right.", "quantities": [{"quantity": "the specific resistance at 300 K, in fΩ m²", "methods_and_checks": ["Landauer transmission at zero bias between perfect leads, by plane-wave DFT, with every method on one structure. The value is 1/G − (1/G₁ + 1/G₂)/2, where G₁ and G₂ are the ballistic conductances of the two leads alone. This method missed its lab check. On sharp joins of 27 pairs of elemental metals, the main method differed from the resistances measured in cold, mostly sputtered multilayers by a factor of 1.8 on average, with 16 too high, and several off by over threefold. A magnet counted by a quarter of the sum of its two spins' resistances. Without the 4 pairs that mix most in those samples the mean factor was 1.6. Where two pairs' measurements differ by over 75%, it ordered them rightly 83% of the time. Through a layer of h-BN it was many orders of magnitude under the one measurement, whose transferred sheet may not have been in clean contact. We found no usable measurement for a conducting liner, a residue or a compound's join."], "members": [{"member": "Cu(111)", "note": "13:9:13 cells of Cu:TaN:Cu, with their closest rows of metal atoms 14° apart and strains of up to 1.5%. These values are for the TaN's ideal Ta face. The lowest form that we found with N moved out from beneath such a face (3 N at the lower face and 3 N at the upper face, where each plane has 9 sites) is 0.44 J/m² lower in r²SCAN (6% of the two interfaces' summed works). Single points by PBEsol put it 0.01 higher. Its resistance in fΩ m² is 3.6 in r²SCAN, 3.09 in PBEsol and 3.86 in LAK.", "r²SCAN": 3.07, "PBEsol": 2.88, "LAK": 3.14}, {"member": "Al-terminated CuAl2(110)", "note": "3:7:3 cells of CuAl2:TaN:CuAl2, with their closest rows of metal atoms 17° apart and strains of up to 2.1%. The given form has 9 atoms added to each lead's perfect face. That takes diffusion, so a real interface needn't reach it. The lower CuAl2 is Al-terminated as cut and when bare, but here its first layer is 6 Al + 2 Cu. The upper CuAl2 is Al-terminated as cut and when bare, but here its first layer is 6 Al + 2 Cu. In r²SCAN, PBEsol and LAK: a crystal's potential in the slab strays from its bulk's by over 0.15 eV somewhere, so the slab may be too short. These values are for the TaN's ideal Ta face. The lowest form that we found with N moved out from beneath such a face (3 N at the lower face and 2 N at the upper face, where each plane has 7 sites) is 0.45 J/m² lower in r²SCAN (6% of the two interfaces' summed works). Its resistance in fΩ m² is 5.49 in r²SCAN, 4.89 in PBEsol and 5.95 in LAK. Some atoms of a conductor's face have also moved by over 1 Å in it.", "r²SCAN": 5.25, "PBEsol": 4.9, "LAK": 5.44}, {"member": "Al3Sc(111)", "note": "4:13:4 cells of Al3Sc:TaN:Al3Sc, with their closest rows of metal atoms 14° apart and strains of up to 2.1%. Other forms, in r²SCAN: 4.09 (0.01 J/m² higher). These values are for the TaN's ideal Ta face. The lowest form that we found with N moved out from beneath such a face (4 N at the lower face and 6 N at the upper face, where each plane has 13 sites) is 1.14 J/m² lower in r²SCAN (16% of the two interfaces' summed works). Its resistance in fΩ m² is 5.15 in r²SCAN, 4.66 in PBEsol and 5.45 in LAK.", "r²SCAN": 4.42, "PBEsol": 4.2, "LAK": 4.46}, {"member": "Ir(111)", "note": "4:3:4 cells of Ir:TaN:Ir, with their closest rows of metal atoms 30° apart and strains of up to 0.7%. These values are for the TaN's ideal Ta face. The lowest form that we found with N moved out from beneath such a face (1 N at the upper face, where each plane has 3 sites) is 0.91 J/m² higher in r²SCAN (15% of that interface's work). So small a repeat can't show whether a smaller share would gain.", "r²SCAN": 1.76, "PBEsol": 1.65, "LAK": 1.83, "PBEsol+SOC": 1.75}, {"member": "Mo(110)", "note": "6:5:6 cells of Mo:TaN:Mo, with their closest rows of metal atoms 19° apart and strains of up to 0.9%. These values are for the TaN's ideal Ta face. The lowest form that we found with N moved out from beneath such a face (2 N at the lower face and 2 N at the upper face, where each plane has 5 sites) is 1.01 J/m² lower in r²SCAN (10% of the two interfaces' summed works). Its resistance in fΩ m² is 4.26 in r²SCAN, 3.87 in PBEsol and 4.45 in LAK.", "r²SCAN": 2.69, "PBEsol": 2.55, "LAK": 2.82}, {"member": "MoSi2(110)", "note": "3:7:3 cells of MoSi2:TaN:MoSi2, with their closest rows of metal or Si atoms 19° apart and strains of up to 3.3%. In r²SCAN, PBEsol and LAK: a crystal has few channels. These values are for the TaN's ideal Ta face. The lowest form that we found with N moved out from beneath such a face (1 N at the lower face and 1 N at the upper face, where each plane has 7 sites) is 0.02 J/m² higher in r²SCAN (0.2% of the two interfaces' summed works). Single points by PBEsol and RPBE put it lower.", "r²SCAN": 13.7, "PBEsol": 12.7, "LAK": 15.7}, {"member": "NiAl(110)", "note": "8:11:8 cells of NiAl:TaN:NiAl, with their closest rows of metal atoms 8° apart and strains of up to 2.4%. The TaN is buckled or distorted, with its atoms 0.3 Å from its crystal's sites on average, and up to 0.6 Å. These values are for the TaN's ideal Ta face. The lowest form that we found with N moved out from beneath such a face (2 N at the lower face and 3 N at the upper face, where each plane has 11 sites) is 0.33 J/m² lower in r²SCAN (4% of the two interfaces' summed works). Its resistance in fΩ m² is 3.85 in r²SCAN, 3.53 in PBEsol and 3.98 in LAK.", "r²SCAN": 3.1, "PBEsol": 3.01, "LAK": 3.14}, {"member": "Rh(111)", "note": "4:3:4 cells of Rh:TaN:Rh, with their closest rows of metal atoms 30° apart and strains of up to 0.1%. These values are for the TaN's ideal Ta face. The lowest form that we found with N moved out from beneath such a face (1 N at the lower face, where each plane has 3 sites) is 0.59 J/m² higher in r²SCAN (10% of that interface's work). So small a repeat can't show whether a smaller share would gain.", "r²SCAN": 1.78, "PBEsol": 1.67, "LAK": 1.85}, {"member": "Ru(0001)", "note": "4:3:4 cells of Ru:TaN:Ru, with their closest rows of metal atoms 30° apart and strains of up to 0.3%. These values are for the TaN's ideal Ta face. The lowest form that we found with N moved out from beneath such a face (1 N at the lower face, where each plane has 3 sites) is 0.32 J/m² higher in r²SCAN (5% of that interface's work). So small a repeat can't show whether a smaller share would gain.", "r²SCAN": 1.67, "PBEsol": 1.57, "LAK": 1.74}, {"member": "RuAl(110)", "note": "8:12:8 cells of RuAl:TaN:RuAl, with their closest rows of metal atoms 7° apart and strains of up to 3.0%. The TaN is partly rebuilt, with its atoms 0.6 Å from its crystal's sites on average, and up to 1.0 Å. Other forms, in r²SCAN: 5.62 (0.02 J/m² higher). These values are for the TaN's ideal Ta face. The lowest form that we found with N moved out from beneath such a face (1 N at the lower face and 1 N at the upper face, where each plane has 12 sites) is 0.02 J/m² higher in r²SCAN (0.2% of the two interfaces' summed works). Single points by PBEsol put it lower.", "r²SCAN": 4.48, "PBEsol": 4.19, "LAK": 4.83}, {"member": "W(110)", "note": "6:5:6 cells of W:TaN:W, with their closest rows of metal atoms 19° apart and strains of up to 1.3%. Other forms, in r²SCAN: 2.9 (0.02 J/m² higher). These values are for the TaN's ideal Ta face. The lowest form that we found with N moved out from beneath such a face (1 N at the lower face and 1 N at the upper face, where each plane has 5 sites) is 0.63 J/m² lower in r²SCAN (6% of the two interfaces' summed works). Its resistance in fΩ m² is 3.05 in r²SCAN, 2.86 in PBEsol and 3.35 in LAK.", "r²SCAN": 3.53, "PBEsol": 3.29, "LAK": 3.84, "PBEsol+SOC": 4.29}], "agreement": {"margin": 0.02, "all methods": {"on_each_member's_sign": {"agree": 11, "disagree": 0}, "on_each_pair's_order": {"agree": 52, "disagree": 0, "too_close_to_tell": 3}}, "PBEsol against r²SCAN": {"on_each_member's_sign": {"agree": 11, "disagree": 0}, "on_each_pair's_order": {"agree": 53, "disagree": 0, "too_close_to_tell": 2}, "mean_difference": -0.258, "mean_absolute_difference_as_percent_of_the_mean_size": 6.2, "mean_absolute_difference_in_changes_between_members_as_percent_of_their_mean_size": 7.5}, "LAK against r²SCAN": {"on_each_member's_sign": {"agree": 11, "disagree": 0}, "on_each_pair's_order": {"agree": 53, "disagree": 0, "too_close_to_tell": 2}, "mean_difference": 0.304, "mean_absolute_difference_as_percent_of_the_mean_size": 7.3, "mean_absolute_difference_in_changes_between_members_as_percent_of_their_mean_size": 14.0}, "PBEsol+SOC against r²SCAN": {"on_each_member's_sign": {"agree": 2, "disagree": 0}, "on_each_pair's_order": {"agree": 1, "disagree": 0}, "mean_difference": 0.375, "mean_absolute_difference_as_percent_of_the_mean_size": 14.6, "mean_absolute_difference_in_changes_between_members_as_percent_of_their_mean_size": 43.5}}}, {"quantity": "the work of adhesion (the least, where several interfaces were parted), in J/m²", "methods_and_checks": ["Plane-wave DFT, at 0 K, with the other methods as single points. Works of adhesion missed our lab check, on 12 similar pairs, nearly all with Cu. Clean cells at 0 K differed from the measurements, most of which were made hot, by 99% of their size on average (10 too high)."], "members": [{"member": "Cu(111)", "note": "13:9:13 cells of Cu:TaN:Cu, with their closest rows of metal atoms 14° apart and strains of up to 1.5%. These values are for the TaN's ideal Ta face. The lowest form that we found with N moved out from beneath such a face (3 N at the lower face and 3 N at the upper face, where each plane has 9 sites) is 0.44 J/m² lower in r²SCAN (6% of the two interfaces' summed works). Single points by PBEsol put it 0.01 higher. Parting that form where it has such N takes 2.41 J/m² in r²SCAN, counted to bare TaN that keeps the moved N, and not to the ideal bare face, which mostly lies higher.", "r²SCAN": 4.03, "PBEsol": 4.28, "RPBE": 3.31}, {"member": "Al-terminated CuAl2(110)", "note": "3:7:3 cells of CuAl2:TaN:CuAl2, with their closest rows of metal atoms 17° apart and strains of up to 2.1%. The given form has 9 atoms added to each lead's perfect face. That takes diffusion, so a real interface needn't reach it. The lower CuAl2 is Al-terminated as cut and when bare, but here its first layer is 6 Al + 2 Cu. The upper CuAl2 is Al-terminated as cut and when bare, but here its first layer is 6 Al + 2 Cu. These values are for the TaN's ideal Ta face. The lowest form that we found with N moved out from beneath such a face (3 N at the lower face and 2 N at the upper face, where each plane has 7 sites) is 0.45 J/m² lower in r²SCAN (6% of the two interfaces' summed works). Parting that form where it has such N takes 2.41 and 2.62 J/m² in r²SCAN, counted to bare TaN that keeps the moved N, and not to the ideal bare face, which mostly lies higher. Some atoms of a conductor's face have also moved by over 1 Å in it.", "r²SCAN": 3.65, "PBEsol": 3.72, "RPBE": 3.04}, {"member": "Al3Sc(111)", "note": "4:13:4 cells of Al3Sc:TaN:Al3Sc, with their closest rows of metal atoms 14° apart and strains of up to 2.1%. These values are for the TaN's ideal Ta face. The lowest form that we found with N moved out from beneath such a face (4 N at the lower face and 6 N at the upper face, where each plane has 13 sites) is 1.14 J/m² lower in r²SCAN (16% of the two interfaces' summed works). Parting that form where it has such N takes 2.71 and 2.58 J/m² in r²SCAN, counted to bare TaN that keeps the moved N, and not to the ideal bare face, which mostly lies higher.", "r²SCAN": 3.61, "PBEsol": 3.76, "RPBE": 3.1}, {"member": "Ir(111)", "note": "4:3:4 cells of Ir:TaN:Ir, with their closest rows of metal atoms 30° apart and strains of up to 0.7%. These values are for the TaN's ideal Ta face. The lowest form that we found with N moved out from beneath such a face (1 N at the upper face, where each plane has 3 sites) is 0.91 J/m² higher in r²SCAN (15% of that interface's work). So small a repeat can't show whether a smaller share would gain.", "r²SCAN": 6.16, "PBEsol": 6.32, "RPBE": 5.33}, {"member": "Mo(110)", "note": "6:5:6 cells of Mo:TaN:Mo, with their closest rows of metal atoms 19° apart and strains of up to 0.9%. These values are for the TaN's ideal Ta face. The lowest form that we found with N moved out from beneath such a face (2 N at the lower face and 2 N at the upper face, where each plane has 5 sites) is 1.01 J/m² lower in r²SCAN (10% of the two interfaces' summed works). Parting that form where it has such N takes 3.88 J/m² in r²SCAN, counted to bare TaN that keeps the moved N, and not to the ideal bare face, which mostly lies higher.", "r²SCAN": 5.22, "PBEsol": 5.42, "RPBE": 4.58}, {"member": "MoSi2(110)", "note": "3:7:3 cells of MoSi2:TaN:MoSi2, with their closest rows of metal or Si atoms 19° apart and strains of up to 3.3%. These values are for the TaN's ideal Ta face. The lowest form that we found with N moved out from beneath such a face (1 N at the lower face and 1 N at the upper face, where each plane has 7 sites) is 0.02 J/m² higher in r²SCAN (0.2% of the two interfaces' summed works). Single points by PBEsol and RPBE put it lower.", "r²SCAN": 4.73, "PBEsol": 4.93, "RPBE": 4.13}, {"member": "NiAl(110)", "note": "8:11:8 cells of NiAl:TaN:NiAl, with their closest rows of metal atoms 8° apart and strains of up to 2.4%. The TaN is buckled or distorted, with its atoms 0.3 Å from its crystal's sites on average, and up to 0.6 Å. These values are for the TaN's ideal Ta face. The lowest form that we found with N moved out from beneath such a face (2 N at the lower face and 3 N at the upper face, where each plane has 11 sites) is 0.33 J/m² lower in r²SCAN (4% of the two interfaces' summed works). Parting that form where it has such N takes 3.31 and 2.98 J/m² in r²SCAN, counted to bare TaN that keeps the moved N, and not to the ideal bare face, which mostly lies higher.", "r²SCAN": 4.05, "PBEsol": 4.19, "RPBE": 3.45}, {"member": "Rh(111)", "note": "4:3:4 cells of Rh:TaN:Rh, with their closest rows of metal atoms 30° apart and strains of up to 0.1%. These values are for the TaN's ideal Ta face. The lowest form that we found with N moved out from beneath such a face (1 N at the lower face, where each plane has 3 sites) is 0.59 J/m² higher in r²SCAN (10% of that interface's work). So small a repeat can't show whether a smaller share would gain.", "r²SCAN": 5.95, "PBEsol": 6.17, "RPBE": 5.13}, {"member": "Ru(0001)", "note": "4:3:4 cells of Ru:TaN:Ru, with their closest rows of metal atoms 30° apart and strains of up to 0.3%. These values are for the TaN's ideal Ta face. The lowest form that we found with N moved out from beneath such a face (1 N at the lower face, where each plane has 3 sites) is 0.32 J/m² higher in r²SCAN (5% of that interface's work). So small a repeat can't show whether a smaller share would gain.", "r²SCAN": 5.86, "PBEsol": 6.06, "RPBE": 5.07}, {"member": "RuAl(110)", "note": "8:12:8 cells of RuAl:TaN:RuAl, with their closest rows of metal atoms 7° apart and strains of up to 3.0%. The TaN is partly rebuilt, with its atoms 0.6 Å from its crystal's sites on average, and up to 1.0 Å. These values are for the TaN's ideal Ta face. The lowest form that we found with N moved out from beneath such a face (1 N at the lower face and 1 N at the upper face, where each plane has 12 sites) is 0.02 J/m² higher in r²SCAN (0.2% of the two interfaces' summed works). Single points by PBEsol put it lower.", "r²SCAN": 5.21, "PBEsol": 5.3, "RPBE": 4.47}, {"member": "W(110)", "note": "6:5:6 cells of W:TaN:W, with their closest rows of metal atoms 19° apart and strains of up to 1.3%. These values are for the TaN's ideal Ta face. The lowest form that we found with N moved out from beneath such a face (1 N at the lower face and 1 N at the upper face, where each plane has 5 sites) is 0.63 J/m² lower in r²SCAN (6% of the two interfaces' summed works). Parting that form where it has such N takes 4.86 and 4.85 J/m² in r²SCAN, counted to bare TaN that keeps the moved N, and not to the ideal bare face, which mostly lies higher.", "r²SCAN": 5.55, "PBEsol": 5.67, "RPBE": 4.87}], "agreement": {"margin": 0.05, "all methods": {"on_each_member's_sign": {"agree": 11, "disagree": 0}, "on_each_pair's_order": {"agree": 52, "disagree": 1, "too_close_to_tell": 2}}, "PBEsol against r²SCAN": {"on_each_member's_sign": {"agree": 11, "disagree": 0}, "on_each_pair's_order": {"agree": 52, "disagree": 0, "too_close_to_tell": 3}, "mean_difference": 0.164, "mean_absolute_difference_as_percent_of_the_mean_size": 3.3, "mean_absolute_difference_in_changes_between_members_as_percent_of_their_mean_size": 5.9}, "RPBE against r²SCAN": {"on_each_member's_sign": {"agree": 11, "disagree": 0}, "on_each_pair's_order": {"agree": 52, "disagree": 0, "too_close_to_tell": 3}, "mean_difference": -0.685, "mean_absolute_difference_as_percent_of_the_mean_size": 14.0, "mean_absolute_difference_in_changes_between_members_as_percent_of_their_mean_size": 11.0}}}]}